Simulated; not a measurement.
{"formula": "Ba2ZnHfS5", "space_group": "Cmc2_1", "property": "large polarons", "method": {"name": "r²SCAN+rVV10, by Fröhlich's model and Feynman's solution of it, from the band masses, the Born charges and the vibrations at Γ, with the response to a field in r²SCAN", "program": "dft", "known_error": "In our tests on six simple semiconductors and halides, the electrons' coupling lay within 20% of the value that follows from measurements in five (listed by Devreese, arXiv:cond-mat/0004497) and was half of it in CuCl (whose measured phonon we took from memory), and holes, edges of d or f bands and compounds of Pb, Bi or Po weren't tested."}, "notes": ["Spin–orbit coupling is left out. Where an edge is made of the levels of Hf, other than s levels, it can change that carrier's mass severalfold, and the other values change with the mass.", "Masses are in electron masses, at the polar phonons' energy from each band edge, and α is the Fröhlich coupling. The model leaves out short-range forces, which can trap a carrier whatever its α.", "Here k is in the reciprocal vectors of the cell that is given.", "The remaining notes are on the crystal's structure and ground state.", "The gap in r²SCAN+rVV10 is typically 20 to 30% too narrow, by our tests."], "caution": "Some of these results are doubtful; see the notes after them.", "structure": {"cell": {"a": 3.94, "b": 17.849, "c": 12.592}, "sites": [["Ba", "4a", 0, 0.1128, 0], ["Ba", "4a", 0, 0.1273, 0.3781], ["Zn", "4a", 0, 0.443, 0.2429], ["Hf", "4a", 0, 0.2086, 0.6736], ["S", "4a", 0, 0.0627, 0.6437], ["S", "4a", 0, 0.2881, 0.0408], ["S", "4a", 0, 0.3063, 0.3105], ["S", "4a", 0, 0.3457, 0.6857], ["S", "4a", 0, 0.499, 0.4028]], "relaxed_in": "r²SCAN+rVV10", "starting_structure": "a calculated one from the Alexandria database"}, "values": {"electron_frohlich_coupling": 2.18, "electron_polaron_binding_meV": 63, "electron_polaron_mass_m_e": 0.9, "hole_frohlich_coupling": 2.69, "hole_polaron_binding_meV": 77, "hole_polaron_mass_m_e": 1.7, "mean_longitudinal_polar_phonon_meV": 28}, "ground_state": {"method": "r²SCAN+rVV10", "program": "dft", "energy_above_hull_meV_per_atom": 33, "magnetic_order": "none"}, "notes_on_the_results": {"notes": ["ε∞ is 5.70 and ε₀ is 20.7, and 1/ε∞ − 1/ε₀, as a mean over directions, is 0.123. The longitudinal polar modes that screen most lie between 10 and 42 meV. One mean stands for them only roughly.", "Electrons, at the zone-boundary point k = (0, 1, 0): the conductivity mass is 0.50, and α uses ⟨√m⟩² = 0.62. Summed over the polar modes, α is 2.18, and with a mean phonon of 28 meV the length √(ħ/2mω) is 14.8 Å. The polaron is bound by 62.6 meV, and its mass is 0.90. With the band's anisotropy, the coupling is taken to add to the polaron's mass as α = 2.88 would in a round band. By direction and band, the masses run from about 0.23 to 2.1 or more, so one mass stands for them only roughly.", "Holes, at Γ: the conductivity mass is 0.79, and α uses ⟨√m⟩² = 0.93. Summed over the polar modes, α is 2.69, and with a mean phonon of 28 meV the length √(ħ/2mω) is 12.2 Å. The polaron is bound by 77.2 meV, and its mass is 1.7. With the band's anisotropy, the coupling is taken to add to the polaron's mass as α = 3.46 would in a round band. By direction and band, the masses run from about 0.34 to 1.8 or more, so one mass stands for them only roughly.", "With so narrow a calculated gap, ε∞ and a light band's mass can be far off, and the polarons' values with them."]}, "run_times": {"this_property": ["r²SCAN+rVV10 finite-difference Γ-point phonons with their ground state (18 atoms, 81 k-points): 11 min on 16 vCPUs (Intel Xeon).", "r²SCAN DFPT permittivity and Born charges with their ground state (18 atoms, 81 k-points, further k-points of its own for the field's response): 66 s on 16 vCPUs (AMD EPYC).", "r²SCAN+rVV10 single point with band energies, 2 runs (18 atoms, 24 k-points, bands at 56 k-points): 18 s each on 16 vCPUs (Intel Xeon).", "Together these used 3.3 vCPU-hours."]}}